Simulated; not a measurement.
{"formula": "K6OCl4", "space_group": "R-3c", "property": "orbital make-up of the electronic states", "method": {"name": "r²SCAN+rVV10, with Löwdin's projections of the states", "program": "our DFT code", "known_error": "In our tests on 61 crystals, our DFT code and VASP agreed within 0.05 eV on a centre and 1 point on a share nine times in ten, but another choice of orbitals often changes a share by 10 to 60% of itself, and typically moves a centre by 0.1 eV, or by 0.3 for an early metal's d and 0.7 for a metal's p."}, "notes": ["Our DFT code projects the states on free atoms' orbitals, made orthogonal by Löwdin's method, and our own script averages over energy, so counts and shares are approximate.", "A shell's centre is the mean energy of the middle 80% of its filled states, over all its element's atoms, and its marks are the means around their 10% and 90% points. Its count includes its share of the bonds, so a formally empty shell has one too.", "What a shell has below the lowest energy that is counted, as in the 2s bands of N, O and F, is left out, so its count can be short.", "Energies are from the valence-band top, and states are counted down to −12 eV, or −17 for K 3p. A shell may have gaps between its marks, so its centre is a mean and needn't be a level. Weight in a distant band can pull a mark far out, and the centre too.", "The shares of the highest filled and the lowest empty state are means over any states that are degenerate with them. Those within 0.3 eV can differ, since a flatter band nearby can outweigh that state.", "The remaining notes are on the crystal's structure and ground state.", "The gap in r²SCAN+rVV10 is typically 20 to 30% too narrow, by our tests."], "caution": "Some of these results are doubtful; see the notes after them.", "structure": {"cell": {"a": 11.897, "c": 15.037}, "sites": [["K", "36f", 0.0262, 0.1843, 0.4011], ["O", "6b", 0, 0, 0], ["Cl", "6a", 0, 0, 0.25], ["Cl", "18e", 0.3705, 0, 0.25]], "relaxed_in": "r²SCAN+rVV10", "starting_structure": "a calculated one from the Alexandria database"}, "values": {"filled_shells": {"K 3p": {"electrons_per_atom": 6.0, "centre_eV": -13.8, "lower_mark_eV": -14.0, "upper_mark_eV": -13.5}, "O 2p": {"electrons_per_atom": 5.4, "centre_eV": -0.08, "lower_mark_eV": -0.1, "upper_mark_eV": 0.0}, "Cl 3p": {"electrons_per_atom": 5.8, "centre_eV": -3.79, "lower_mark_eV": -4.1, "upper_mark_eV": -3.5}}, "shares_within_0.3_eV_of_the_valence_band_top_percent": {"O 2p": 90, "Cl 3p": 1, "the rest": 9}, "shares_within_0.3_eV_of_the_conduction_band_bottom_percent": {"Cl 3p": 1, "O 2p": 1, "the rest": 98}, "shares_of_the_highest_filled_state_percent": {"O 2p": 90, "Cl 3p": 2, "the rest": 8}, "shares_of_the_lowest_empty_state_percent": {"the rest": 100}}, "ground_state": {"method": "r²SCAN+rVV10", "program": "our DFT code", "energy_above_hull_meV_per_atom": 5, "magnetic_order": "none"}, "notes_on_the_results": {"notes": ["The highest energy at which K 3p holds most of the states is −13.03 eV, and the next band begins 8.80 eV above that.", "The rest of the states lies in shells that aren't named, such as most elements' outer s, or in no orbital, as between the atoms. At the conduction-band bottom it is so large that the named shells are a poor description. Most metals' empty p shells aren't projected on, so their neighbours' counts and shares take in part of that weight."]}, "run_times": {"this_property": ["Our DFT code, r²SCAN+rVV10 single point with density of states (22 atoms, 3×3×3 k-mesh, 7×7×7 k-mesh for the density of states): 31 s on 16 vCPUs (Intel Xeon)."]}}